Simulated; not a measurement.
{"formula": "CaTiSb", "space_group": "P4/nmm", "property": "orbital make-up of the electronic states", "method": {"name": "r²SCAN, with Löwdin's projections of the states", "program": "our DFT code", "known_error": "In our tests on 61 crystals, our DFT code and VASP agreed within 0.05 eV on a centre and 1 point on a share nine times in ten, but another choice of orbitals often changes a share by 10 to 60% of itself, and typically moves a centre by 0.1 eV, or by 0.3 for an early metal's d and 0.7 for a metal's p."}, "notes": ["Our DFT code projects the states on free atoms' orbitals, made orthogonal by Löwdin's method, and our own script averages over energy, so counts and shares are approximate.", "A shell's centre is the mean energy of the middle 80% of its filled states, over all its element's atoms, and its marks are the means around their 10% and 90% points. Its count includes its share of the bonds, so a formally empty shell has one too.", "Energies are from the Fermi level, and states are counted down to −17 eV. A shell may have gaps between its marks, so its centre is a mean and needn't be a level. Weight in a distant band can pull a mark far out, and the centre too.", "Densities of states are of both spins, and are converged to about 5%, except beside narrow peaks and in dips. Those at the Fermi level are averaged over about 0.1 eV, so beside a steep edge they take in its tail.", "The rest of the states lies in shells that aren't named, such as most elements' outer s, or in no orbital, as between the atoms. Most metals' empty p shells aren't projected on, so their neighbours' counts and shares take in part of that weight.", "The empty d shell of Ca is projected on for the shares, and not for the counts.", "The d shell of Ca is wide enough to take in part of the neighbours' states, so its weight at the Fermi level can be too high.", "These states are calculated without spin–orbit coupling, which would split Sb 5p.", "The remaining notes are on the crystal's structure and ground state.", "r²SCAN can give a metal moments that are too large, or that the real one lacks, and can choose the wrong order."], "caution": "The crystal's structure or ground state is in some doubt; see the notes after the results.", "structure": {"origin_choice": 2, "cell": {"a": 4.3, "c": 8.066}, "sites": [["Ca", "2c", 0.25, 0.25, 0.3402], ["Ti", "2a", 0.75, 0.25, 0], ["Sb", "2c", 0.25, 0.25, 0.7573]], "relaxed_in": "r²SCAN", "starting_structure": "a calculated one from the Alexandria database"}, "values": {"filled_shells": {"Ti 3d": {"electrons_per_atom": 3.0, "centre_eV": -1.14, "lower_mark_eV": -3.5, "upper_mark_eV": -0.3}, "Sb 5s": {"electrons_per_atom": 1.7, "centre_eV": -9.92, "lower_mark_eV": -10.4, "upper_mark_eV": -8.5}, "Sb 5p": {"electrons_per_atom": 4.5, "centre_eV": -3.13, "lower_mark_eV": -4.4, "upper_mark_eV": -1.9}}, "states_at_the_fermi_level_per_eV_per_atom": 0.15, "mean_states_per_eV_per_atom_in_ranges_from_the_fermi_level": {"−1.5 to 0 eV": 0.67, "−0.3 to 0 eV": 0.32, "0 to 0.3 eV": 0.1, "0 to 1.5 eV": 0.77}, "shares_at_the_fermi_level_percent": {"Ti 3d": 75, "Ca 3d": 15, "Sb 5p": 3, "the rest": 7}, "states_at_the_fermi_level_per_eV_per_atom_of_its_element": {"Ca 3d": 0.069, "Ti 3d": 0.34, "Sb 5s": 0.0, "Sb 5p": 0.014}}, "ground_state": {"method": "r²SCAN", "program": "our DFT code", "energy_above_hull_meV_per_atom": 63, "magnetic_order": "antiferromagnetic"}, "notes_on_the_results": {"notes": ["Within 1.5 eV of the Fermi level the density of states, per eV and atom and averaged over about 0.1 eV, is highest (1.56) at the upper end of that range. Within 1.5 eV of the Fermi level it is lowest (0.054) at the lower end of that range.", "The remaining notes are on the crystal's structure and ground state.", "The ground state's bands, in r²SCAN, touch or overlap only slightly, and that functional can close a real gap."]}, "run_times": {"this_property": ["Our DFT code, r²SCAN single point with density of states, 2 runs (12 atoms, 6×6×6 k-mesh, 12×12×12 k-mesh for the density of states, spin-polarised): 94 s to 2.0 min each on 16 vCPUs.", "Of these, the runs added for the analysis of the shells (methods run: r²SCAN) used 32 vCPU-minutes.", "Of these, the runs added for the analysis of the Fermi level (methods run: r²SCAN) used 25 vCPU-minutes.", "A calculation may also rest on runs that weren't added for it."]}}